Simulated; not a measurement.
{"formula": "Sr2CuAg3Sn4", "space_group": "P-4m2", "property": "relaxed structure and formation energy", "method": {"name": "r²SCAN", "program": "dft", "known_error": "On alloys and other crystals with few anions or none in our tests, it missed measured formation enthalpies by 0.05 eV per atom and volumes by 1.5% on average. Its competing phases and elements may have used any of our builds. Put on one zero, their energies agreed within 0.13 meV per atom in nine of ten, but about one magnetic run in fifty ended in another state."}, "notes": ["A learned potential took the relaxation's first steps, and DFT finished it. No distortion of lower symmetry was looked for, except any that an order of spins or orbitals brings, so the crystal may be unstable against one.", "The values with spin–orbit coupling rest on a further run, with no atom moved. All the others leave it out.", "The hull is built from a list of measured and predicted phases of these elements, in the same method. Most of those were relaxed by a learned potential and then loosely by DFT, which in a few left the potential's cell as it was.", "In our tests the cohesive energies of 22 transition metals missed by 0.4 eV per atom on average, and a compound carries its elements' errors in proportion.", "The states at the Fermi level are averaged over about 0.1 eV.", "A label such as Ag1 counts that element's sites, in the structure's order.", "The formation energy is relative to fcc Sr (ferromagnetic in r²SCAN, unlike the real metal; the moments lower that metal by about 8 meV per Sr atom), fcc Cu, fcc Ag and grey Sn.", "Our list of phases has no other structure of this formula, so none was compared.", "r²SCAN puts grey tin, the reference for Sn, about 0.1 eV per atom too far below white tin, the metal (against the real difference in Mehl et al., arXiv:2010.07168). So a metal's formation energy can be about 0.1 eV too high for each Sn atom, as our fit to measured intermetallics also finds, with a wide scatter. That changes its energy above the hull only where elemental Sn is a competing phase."], "values": {"formation_energy_eV_per_atom": -0.341, "energy_above_hull_meV_per_atom": 39, "cohesive_energy_eV_per_atom": 3.25, "band_gap_eV": 0.0, "states_at_fermi_level_per_eV_per_atom": 0.39, "unenhanced_sommerfeld_coefficient_mJ_per_K2_per_mol_of_atoms": 0.92, "density_g_per_cm3": 6.95, "volume_Å3_per_atom": 24.79, "magnetic_order": "none", "formation_energy_with_spin_orbit_eV_per_atom": -0.341, "band_gap_with_spin_orbit_eV": 0.0, "states_at_fermi_level_with_spin_orbit_per_eV_per_atom": 0.39, "dimensions_of_bonding": 3, "is_polar": false, "nearest_neighbours_Å": {"Ag–Sn": 2.71, "Cu–Sn": 2.71, "Sr–Sn": 3.54}, "neighbours": {"Sr": "8 Sn (4 at 3.54 and 4 at 3.81 Å), 6 Ag (4 at 3.56 and 2 at 3.58 Å) and 2 Cu at 3.58 Å [1 more Sn at 4.11 Å]", "Cu": "4 Sn at 2.71 Å, 4 Ag at 3.28 Å and 4 Sr at 3.58 Å", "Ag1": "4 Sn at 2.71 Å, 4 Cu at 3.28 Å and 4 Sr at 3.58 Å", "Ag2": "5 Sn (1 at 2.71 and 4 at 2.85 Å) and 4 Sr at 3.56 Å", "Sn1 and Sn2": "4 Ag at 2.85 Å, 4 Sn at 3.28 Å and 4 Sr at 3.81 Å [distorted cuboctahedron]", "Sn3": "2 Cu at 2.71 Å, 3 Ag at 2.71 Å and 4 Sr at 3.54 Å [1 more Sr at 4.11 Å]"}, "lowest_mixture_of_other_formulas": [{"formula": "SrAg2Sn2", "space_group": "I4/mmm", "share_of_atoms": 0.75, "formation_energy_eV_per_atom": -0.381, "structure_is_from": "the Materials Project"}, {"formula": "SrCu2Sn2", "space_group": "C2/m", "share_of_atoms": 0.25, "formation_energy_eV_per_atom": -0.374, "structure_is_from": "the Materials Project"}], "energy_above_that_mixture_meV_per_atom": 39}, "structure": {"cell": {"a": 4.645, "c": 11.491}, "sites": [["Sr", "2g", 0, 0.5, 0.2369], ["Cu", "1a", 0, 0, 0], ["Ag", "1b", 0.5, 0.5, 0], ["Ag", "2g", 0, 0.5, 0.6432], ["Sn", "1c", 0.5, 0.5, 0.5], ["Sn", "1d", 0, 0, 0.5], ["Sn", "2g", 0, 0.5, 0.8792]], "relaxed_in": "r²SCAN", "before_relaxation": {"source": "a calculated one from the Alexandria database", "space_group": "P-4m2", "cell": {"a": 4.724, "c": 11.491}, "sites": [["Sr", "2g", 0, 0.5, 0.2368], ["Cu", "1a", 0, 0, 0], ["Ag", "1b", 0.5, 0.5, 0], ["Ag", "2g", 0, 0.5, 0.6424], ["Sn", "1c", 0.5, 0.5, 0.5], ["Sn", "1d", 0, 0, 0.5], ["Sn", "2g", 0, 0.5, 0.8804]]}}, "notes_on_the_results": {"notes": ["No lower state came from starting with parallel spins."]}, "run_times": {"relaxation_and_ground_state": ["The learned potential PET-MAD, first guess at the structure, which DFT may not use (10 atoms): 10 s on 4 vCPUs (Intel Xeon).", "r²SCAN single point, 5 runs (10 atoms): from 13 s (128 k-points, light settings) to 27 s (384 k-points) on 4 vCPUs (AMD EPYC), summing to 94 s.", "r²SCAN relaxation (10 atoms, 144 k-points, 4 steps): 20 s on 4 vCPUs (AMD EPYC).", "r²SCAN relaxation (10 atoms, 384 k-points, 5 steps): 18 s on 16 vCPUs (AMD EPYC).", "r²SCAN single point with band energies (10 atoms, 196 k-points, bands at 101 k-points): 15 s on 16 vCPUs (AMD EPYC).", "r²SCAN single point with density of states (10 atoms, 147 k-points, 1,176-point k-mesh for the density of states): 15 s on 16 vCPUs (AMD EPYC).", "r²SCAN+SOC single point with density of states (10 atoms, 147 k-points, 1,176-point k-mesh for the density of states): 51 s on 16 vCPUs (AMD EPYC).", "Together these used 35 vCPU-minutes."]}}